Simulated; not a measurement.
{"formula": "ScHfPd2", "space_group": "Fm-3m", "property": "relaxed structure and formation energy", "method": {"name": "r²SCAN", "program": "dft", "known_error": "On alloys and other crystals with few anions or none in our tests, it missed measured formation enthalpies by 0.05 eV per atom and volumes by 1.5% on average. Its competing phases and elements may have used any of our builds. Put on one zero, their energies agreed within 0.13 meV per atom in nine of ten, but about one magnetic run in fifty ended in another state."}, "notes": ["A learned potential took the relaxation's first steps, and DFT finished it. No distortion of lower symmetry was looked for, except any that an order of spins or orbitals brings, so the crystal may be unstable against one.", "The values with spin–orbit coupling rest on a further run, with no atom moved. All the others leave it out.", "The hull is built from a list of measured and predicted phases of these elements, in the same method. Most of those were relaxed by a learned potential and then loosely by DFT, which in a few left the potential's cell as it was.", "In our tests the cohesive energies of 22 transition metals missed by 0.4 eV per atom on average, and a compound carries its elements' errors in proportion.", "The states at the Fermi level are averaged over about 0.1 eV.", "The formation energy is relative to hcp Sc (ferromagnetic in r²SCAN, unlike the real metal; the moments lower that metal by about 40 meV per Sc atom), hcp Hf and fcc Pd (ferromagnetic in r²SCAN, unlike the real metal; the moments lower that metal by about 10 meV per Pd atom).", "Our list of phases has no other structure of this formula, so none was compared."], "structure": {"cell": {"a": 6.606}, "sites": [["Sc", "4a", 0, 0, 0], ["Hf", "4b", 0.5, 0.5, 0.5], ["Pd", "8c", 0.25, 0.25, 0.25]], "relaxed_in": "r²SCAN", "before_relaxation": {"source": "a calculated one from the Alexandria database", "space_group": "Fm-3m", "cell": {"a": 6.63}, "sites": [["Sc", "4a", 0, 0, 0], ["Hf", "4b", 0.5, 0.5, 0.5], ["Pd", "8c", 0.25, 0.25, 0.25]]}}, "values": {"formation_energy_eV_per_atom": -0.744, "energy_above_hull_meV_per_atom": 51, "cohesive_energy_eV_per_atom": 5.39, "band_gap_eV": 0.0, "states_at_fermi_level_per_eV_per_atom": 0.84, "unenhanced_sommerfeld_coefficient_mJ_per_K2_per_mol_of_atoms": 1.98, "density_g_per_cm3": 10.05, "volume_Å3_per_atom": 18.02, "magnetic_order": "none", "formation_energy_with_spin_orbit_eV_per_atom": -0.746, "band_gap_with_spin_orbit_eV": 0.0, "states_at_fermi_level_with_spin_orbit_per_eV_per_atom": 0.83, "dimensions_of_bonding": 3, "is_polar": false, "nearest_neighbours_Å": {"Hf–Pd": 2.86, "Sc–Pd": 2.86}, "neighbours": {"Sc": "8 Pd at 2.86 Å and 6 Hf at 3.30 Å", "Hf": "8 Pd at 2.86 Å and 6 Sc at 3.30 Å", "Pd": "4 Sc at 2.86 Å, 4 Hf at 2.86 Å and 6 Pd at 3.30 Å"}, "lowest_mixture_of_other_formulas": [{"formula": "ScPd", "space_group": "Pm-3m", "share_of_atoms": 0.5, "formation_energy_eV_per_atom": -0.908, "structure_is_from": "the Materials Project"}, {"formula": "HfPd", "space_group": "Cmcm", "share_of_atoms": 0.5, "formation_energy_eV_per_atom": -0.684, "structure_is_from": "the Materials Project"}], "energy_above_that_mixture_meV_per_atom": 51}, "notes_on_the_results": {"notes": ["No lower state came from starting with parallel or opposed spins."]}, "run_times": {"relaxation_and_ground_state": ["The learned potential PET-MAD, first guess at the structure, which DFT may not use (4 atoms): 10 s on 4 vCPUs (AMD EPYC).", "r²SCAN single point, 13 runs: from 4 s (4 atoms, 8×8×8 k-mesh, light settings) to 31 s (8 atoms, 256 k-points, spin-polarised, light settings) on 4 vCPUs (Intel Xeon), summing to 2.1 min.", "r²SCAN relaxation, 2 runs (4 atoms, 4 steps): 8 s (8×8×8 k-mesh) and 21 s (14×14×14 k-mesh) on 4 vCPUs (Intel Xeon).", "r²SCAN single point with band energies (4 atoms, 9×9×9 k-mesh, bands at 108 k-points): 10 s on 4 vCPUs (Intel Xeon).", "r²SCAN single point with density of states (4 atoms, 12×12×12 k-mesh): 11 s on 4 vCPUs (Intel Xeon).", "r²SCAN+SOC single point with density of states (4 atoms, 12×12×12 k-mesh): 8 s on 16 vCPUs (AMD EPYC).", "Together these used 15 vCPU-minutes."]}}